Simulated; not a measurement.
{"formula": "CaF2", "space_group": "Fm-3m", "property": "refractive index and optical absorption", "method": {"name": "r²SCAN by independent particles, moved to HSE06's gap, without excitons, local fields, phonons or spin–orbit coupling", "program": "dft", "known_error": "In our tests on 54 crystals with direct gaps over 1.2 eV, it missed the refractive index measured below the gap by 3% on average, while Abbe numbers were about a quarter too high, and absorption near the edge was often only half the measured."}, "notes": ["The onsets rest on HSE06's gap, which is too narrow in such halides, and leave out excitons, which lower a real edge and so take back part of that error. In our tests on five, that gap lay from 1.5 eV under the measured edge of absorption to 0.3 above it.", "The remaining notes are on the crystal's structure and ground state.", "The gap of a halide in r²SCAN is typically 25 to 35% too narrow, by our tests."], "caution": "The crystal's structure or ground state is in some doubt; see the notes after the results.", "structure": {"cell": {"a": 5.439}, "sites": [["Ca", "4a", 0, 0, 0], ["F", "8c", 0.25, 0.25, 0.25]], "relaxed_in": "r²SCAN", "starting_structure": "a calculated one from the Open Quantum Materials Database"}, "values": {"refractive_index_at_long_wavelengths": 1.46, "electronic_permittivity": 2.14, "refractive_index_at_589_nm": 1.47, "abbe_number": 110, "onset_of_direct_absorption_at_1_per_μm_eV": 9.72, "onset_above_band_gap_eV": 0.27, "onset_of_direct_absorption_at_10_per_μm_eV": 10.21, "direct_absorption_at_589_nm_per_μm": 0, "efficiency_of_an_ideal_solar_cell_0.5_μm_thick_by_direct_absorption_percent": 0.0}, "measured": ["The measured optical gap is 11.11 eV, the resonance of the exciton at Γ, at room temperature, by ultraviolet reflectance, on a single crystal, taken here to be of the form with space group Fm-3m (Letz et al., arXiv:cond-mat/0306510, 2003).", "The measured electronic permittivity is 2.05, at 300 K, by infrared reflectivity, on a single crystal (Aleshchenko et al., arXiv:2012.01962, 2020).", "The measured refractive index is 1.429, for light of 1 μm, at 295 K, by minimum-deviation refractometry, on a single crystal (Leviton et al., arXiv:0805.0096, 2008).", "A measured optical gap includes the effect of vibrations, which usually narrow it, by as much as 1 eV in the widest gaps. The exciton's binding lowers it too, and only some calculations include that. It can lie above a calculated one where the gap is indirect or forbidden, or where it is read from a Tauc plot, which depends on the kind of transition that is assumed.", "An index that is measured with visible or near-infrared light lies above its long-wavelength limit, and the more so the nearer the light is to the gap.", "Measured: electronic permittivity 2.04.", "Measured: electronic permittivity 2.036 (extrapolated from visible refractive index, refractive index dispersion).", "Measured: electronic permittivity 2.045 (fluorite).", "Measured: refractive index 1.434 (fluorspar, at 589 nm).", "Measured: refractive index 1.434 (average index).", "Measured: refractive index 1.43 (typical value)."], "ground_state": {"method": "r²SCAN", "program": "dft", "energy_above_hull_meV_per_atom": 0, "magnetic_order": "none"}, "notes_on_the_results": {"notes": ["Every transition is moved up by 1.43 eV, which makes the least direct gap 9.72 eV, as in HSE06. The band gap in HSE06 is 9.45 eV, and without phonons nothing is absorbed between the two.", "The transition across r²SCAN's least direct gap, at Γ, is allowed: its Kane energy 2|p|²/m is 7.87 eV, as a mean over polarisations. That is summed over the 3 transitions within about 0.03 eV of the lowest.", "Up to 17 eV, the mean ε₂, smoothed by 0.1 eV, has a peak of 5.0 at 12.6 eV.", "The remaining notes are on the crystal's structure and ground state.", "The crystal's relaxation began in space group Pa-3 with 12 atoms in the primitive cell, and ended within 0.03 Å of the higher symmetry of space group Fm-3m.", "Only estimates put some other structures of this formula higher, so one may still be lower. They rest partly on a stored DFT result in the DFT code's r²SCAN+rVV10, shifted by a fit to the scale of the DFT code's r²SCAN, and partly on a structure that a learned potential relaxed, and DFT didn't."]}, "run_times": {"this_property": ["HSE06 single point with band energies (3 atoms, 5×5×5 k-mesh, bands at 3 k-points): 4 s on 16 vCPUs (AMD EPYC).", "r²SCAN single point with independent-particle optics (3 atoms, 432 k-points, 29 bands, k·p interpolation between the k-points): 11 s on 4 vCPUs (AMD EPYC).", "r²SCAN single point with independent-particle optics (3 atoms, 432 k-points, 1 k-point for the optics, 13 empty bands): 3 s on 4 vCPUs (AMD EPYC).", "Together these used 2.0 vCPU-minutes."]}}